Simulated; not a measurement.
{"formula": "GeSi2Se6", "space_group": "C2/c", "property": "phonon spectrum", "method": {"name": "harmonic phonons by finite displacements in r²SCAN+rVV10", "program": "The DFT code for the forces and phonopy 4.13 for the interpolation, with our own scripts for the force constants and sums", "known_error": "In our tests of r²SCAN on insulators without moments, the highest optical frequency at Γ, without any longitudinal shift, was typically 1.3% from the measured one (91 crystals) and the entropy at 298 K 1.2% (62), with nine in ten within about 6 and 4%, but one soft polar mode was 30% too low."}, "notes": ["The force constants are from frozen waves at 6 distinct wavevectors, on a superlattice that is at least 12 Å across.", "The LO–TO splitting is from Born charges and ε∞ found by perturbation theory with r²SCAN.", "The optical frequencies at Γ are without the shift of the longitudinal modes.", "The sums over the modes are given whether or not the crystal survives to each temperature, and leave out anharmonicity and thermal expansion.", "An instability between the calculated wavevectors could be missed, as could a weak one to a uniform strain.", "The Debye temperature is that of a Debye spectrum with the same mean frequency, and can lie far from the usual one, which rests on the sound waves.", "The dispersion's lines are in the reciprocal axes of the conventional cell, and run from Γ up to the wave that doubles the primitive cell. A point with * is interpolated, which is least sure for the lowest branches, and can make a real mode imaginary. At ζ = 0 the longitudinal modes have their shift for that direction.", "Wavevectors q are in the reciprocal axes of the conventional cell.", "The remaining notes are on the crystal's structure and ground state.", "The gap in r²SCAN+rVV10 is typically 20 to 30% too narrow, by our tests."], "structure": {"cell": {"a": 13.067, "b": 13.271, "c": 6.034, "beta": 116.63}, "sites": [["Ge", "4e", 0, 0.2022, 0.25], ["Si", "8f", 0.2113, 0.4179, 0.3449], ["Se", "8f", 0.1038, 0.0911, 0.5918], ["Se", "8f", 0.1214, 0.2808, 0.1062], ["Se", "8f", 0.1524, 0.4294, 0.646]], "relaxed_in": "r²SCAN+rVV10", "starting_structure": "a calculated one from the Alexandria database"}, "values": {"has_imaginary_modes": false, "highest_frequency_cm-1": 477, "optical_frequencies_at_gamma_cm-1": [37, 45, 50, 55, 57, 58, 68, 68, 70, 70, 78, 79, 83, 85, 96, 102, 102, 110, 115, 129, 129, 130, 138, 138, 147, 163, 164, 189, 199, 204, 220, 221, 223, 246, 246, 253, 261, 294, 305, 352, 352, 382, 385, 397, 399, 412, 412, 446, 455, 458, 464], "highest_longitudinal_frequency_at_gamma_cm-1": 473, "frequencies_at_zone_boundary_cm-1": {"q = (1/2, 1/2, 0)": [26, 28, 32, 34, 54, 55, 60, 60, 63, 64, 69, 70, 74, 78, 78, 80, 83, 85, 94, 104, 112, 116, 119, 132, 133, 140, 141, 148, 158, 163, 189, 198, 209, 210, 225, 226, 246, 249, 259, 264, 298, 303, 353, 353, 380, 386, 403, 404, 411, 428, 450, 457, 463, 463], "q = (1, 0, 0)": [36, 40, 43, 47, 52, 57, 61, 63, 64, 64, 66, 68, 72, 73, 78, 79, 85, 88, 95, 103, 104, 106, 121, 129, 135, 144, 149, 150, 153, 159, 193, 194, 203, 206, 229, 231, 242, 253, 255, 271, 297, 301, 352, 355, 377, 384, 400, 408, 422, 424, 450, 457, 458, 466], "q = (1/2, 1/2, 1/2)": [38, 42, 46, 49, 54, 54, 59, 60, 62, 66, 69, 70, 76, 80, 87, 87, 91, 96, 97, 99, 110, 114, 117, 118, 125, 138, 140, 145, 152, 154, 195, 197, 209, 212, 221, 228, 244, 248, 252, 264, 294, 302, 369, 372, 375, 377, 397, 399, 410, 412, 460, 466, 466, 477], "q = (1, 0, 1/2)": [40, 40, 48, 48, 54, 54, 59, 59, 64, 64, 67, 67, 76, 76, 87, 87, 90, 90, 104, 104, 110, 110, 121, 121, 131, 131, 144, 144, 152, 152, 194, 194, 217, 217, 220, 220, 246, 246, 259, 259, 298, 298, 368, 368, 374, 374, 406, 406, 413, 413, 461, 461, 467, 467], "q = (0, 0, 1/2)": [43, 43, 45, 45, 52, 52, 62, 62, 67, 67, 72, 72, 80, 80, 88, 88, 89, 89, 103, 103, 106, 106, 119, 119, 124, 124, 146, 146, 153, 153, 196, 196, 216, 216, 220, 220, 247, 247, 259, 259, 298, 298, 372, 372, 381, 381, 398, 398, 400, 400, 467, 467, 474, 474]}, "dispersion_cm-1": {"(ζ, 0, 0)": {"ζ = 0": [0, 0, 0, 37, 45, 50, 55, 57, 58, 68, 69, 70, 70, 79, 79, 83, 85, 96, 102, 106, 110, 115, 129, 129, 130, 138, 138, 147, 163, 164, 189, 199, 204, 220, 221, 223, 246, 253, 259, 261, 294, 307, 352, 355, 382, 385, 397, 412, 412, 415, 446, 458, 464, 466], "ζ = 1/2*": [21, 39, 42, 43, 47, 49, 52, 62, 62, 65, 67, 68, 72, 78, 78, 79, 82, 92, 95, 103, 108, 118, 123, 130, 134, 136, 140, 149, 159, 163, 187, 203, 203, 212, 225, 226, 244, 254, 257, 264, 298, 303, 352, 355, 379, 386, 403, 403, 418, 421, 451, 458, 459, 466], "ζ = 1": [36, 40, 43, 47, 52, 57, 61, 63, 64, 64, 66, 68, 72, 73, 78, 79, 85, 88, 95, 103, 104, 106, 121, 129, 135, 144, 149, 150, 153, 159, 193, 194, 203, 206, 229, 231, 242, 253, 255, 271, 297, 301, 352, 355, 377, 384, 400, 408, 422, 424, 450, 457, 458, 466]}, "(0, ζ, 0)": {"ζ = 0": [0, 0, 0, 37, 45, 50, 55, 57, 58, 68, 68, 70, 71, 78, 79, 85, 85, 96, 102, 102, 110, 115, 129, 129, 130, 138, 141, 147, 163, 164, 189, 199, 204, 220, 221, 223, 246, 246, 253, 271, 294, 305, 352, 353, 382, 390, 397, 399, 412, 437, 446, 455, 458, 464], "ζ = 1/2*": [25, 34, 38, 43, 46, 50, 50, 58, 61, 66, 67, 69, 72, 73, 81, 82, 88, 95, 96, 100, 110, 113, 122, 128, 133, 138, 147, 148, 159, 162, 192, 197, 199, 213, 225, 229, 243, 251, 253, 271, 295, 304, 352, 354, 381, 383, 399, 408, 410, 433, 447, 457, 458, 466], "ζ = 1": [36, 40, 43, 47, 52, 57, 61, 63, 64, 64, 66, 68, 72, 73, 78, 79, 85, 88, 95, 103, 104, 106, 121, 129, 135, 144, 149, 150, 153, 159, 193, 194, 203, 206, 229, 231, 242, 253, 255, 271, 297, 301, 352, 355, 377, 384, 400, 408, 422, 424, 450, 457, 458, 466]}, "(0, 0, ζ)": {"ζ = 0": [0, 0, 0, 37, 45, 50, 55, 58, 58, 68, 68, 70, 70, 79, 79, 83, 85, 96, 102, 105, 110, 115, 129, 129, 130, 138, 138, 147, 163, 164, 189, 199, 204, 220, 221, 223, 246, 252, 253, 261, 294, 305, 352, 376, 382, 385, 397, 401, 412, 412, 446, 456, 458, 464], "ζ = 1/4*": [33, 35, 39, 45, 46, 52, 56, 60, 66, 67, 69, 69, 74, 74, 83, 84, 87, 97, 99, 103, 106, 118, 120, 125, 127, 129, 142, 150, 153, 161, 190, 199, 209, 220, 220, 222, 246, 249, 256, 261, 295, 303, 360, 378, 379, 384, 395, 400, 404, 408, 458, 461, 467, 470], "ζ = 1/2": [43, 43, 45, 45, 52, 52, 62, 62, 67, 67, 72, 72, 80, 80, 88, 88, 89, 89, 103, 103, 106, 106, 119, 119, 124, 124, 146, 146, 153, 153, 196, 196, 216, 216, 220, 220, 247, 247, 259, 259, 298, 298, 372, 372, 381, 381, 398, 398, 400, 400, 467, 467, 474, 474]}}, "density_of_states": {"bin_width_cm-1": 25, "percent_of_modes": [0, 8, 16, 11, 9, 8, 4, 3, 6, 5, 4, 2, 2, 0, 4, 5, 6, 1, 7, 0]}, "mean_frequency_cm-1": 195, "mean_frequency_by_element_cm-1": {"Ge": 195, "Si": 358, "Se": 140}, "debye_temperature_of_the_mean_frequency_K": 374, "widest_gap_cm-1": 44, "branch_groups": [{"branches": 30, "range_cm-1": [0, 164], "kinetic_energy_percent": {"Se": 84}}, {"branches": 6, "range_cm-1": [187, 231], "kinetic_energy_percent": {"Se": 96}}, {"branches": 4, "range_cm-1": [242, 271], "kinetic_energy_percent": {"Se": 50, "Ge": 49}}, {"branches": 2, "range_cm-1": [294, 308], "kinetic_energy_percent": {"Ge": 58, "Se": 39}}, {"branches": 8, "range_cm-1": [352, 437], "kinetic_energy_percent": {"Si": 79, "Se": 19}}, {"branches": 4, "range_cm-1": [446, 477], "kinetic_energy_percent": {"Si": 85, "Se": 14}}], "zero_point_energy_meV_per_atom": 36.2, "vibrational_free_energy_meV_per_atom": {"50 K": 35, "100 K": 30, "200 K": 9, "298 K": -22, "600 K": -159, "1000 K": -398}, "vibrational_entropy_J_per_K_mol_atoms": {"50 K": 5.6, "100 K": 13.7, "200 K": 26.0, "298 K": 34.6, "600 K": 51.1, "1000 K": 63.6}, "isochoric_heat_capacity_J_per_K_mol_atoms": {"50 K": 8.7, "100 K": 14.8, "200 K": 20.5, "298 K": 22.6, "600 K": 24.3, "1000 K": 24.7}, "isochoric_specific_heat_at_298_K_J_per_g_K": 0.337, "mean_on_site_force_constant_N_per_m": {"Ge": 203, "Si": 238, "Se": 134}, "rms_displacement_along_one_axis_at_298_K_Å": {"Ge": 0.107, "Si": 0.102, "Se": 0.125}, "rms_displacement_along_one_axis_at_0_K_Å": {"Ge": 0.043, "Si": 0.05, "Se": 0.048}, "rms_displacement_by_axis_at_298_K_Å": {"Ge": {"a": 0.101, "b": 0.105, "c": 0.118}, "Si": {"a": 0.103, "b": 0.101, "c": 0.102}, "Se": {"a": 0.121, "b": 0.124, "c": 0.12}}}, "ground_state": {"method": "r²SCAN+rVV10", "program": "dft", "energy_above_hull_meV_per_atom": 54, "magnetic_order": "none"}, "notes_on_the_results": {"notes": ["The zone's boundary is listed only where a wave doubles the cell. The softest mode there has 84% of its kinetic energy on Se. Se moves furthest."]}, "run_times": {"this_property": ["r²SCAN+rVV10 single point, 125 runs: from 18 s (18 atoms, 64 k-points) to 66 s (36 atoms, 32 k-points) on 16 vCPUs (AMD EPYC), summing to 81 min.", "r²SCAN DFPT permittivity and Born charges with their ground state (18 atoms, 45 k-points, further k-points of its own for the field's response): 5 s on one H100 GPU.", "phonopy, phonon spectrum and thermal properties from given force constants (18 atoms): 10 s on 4 vCPUs (Intel Xeon).", "phonopy, phonon density of states from given force constants (18 atoms): 4 s on 4 vCPUs (Intel Xeon).", "phonopy, phonon dispersion from given force constants (18 atoms): 2 s on 4 vCPUs (Intel Xeon).", "Together these used 22 vCPU-hours and 5 s of an H100."]}}